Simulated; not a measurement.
{"formula": "MgHf2Ir2", "space_group": "P4/mbm", "property": "optical response and colour of a metal", "method": {"name": "r²SCAN", "program": "dft", "known_error": "In our tests on 21 metals, its reflectance near 633 nm missed the measured one by 4 percentage points in the median, but by 19 to 28 in copper, TiN and AuAl₂, and in an earlier test by 38 in VN."}, "notes": ["The spectrum is that of independent particles, without local fields or spin–orbit coupling. The free electrons' damping isn't calculated, but taken as 0.1 eV. The transitions between bands are smeared by 0.1 eV, and their lifetimes, which would smooth peaks and dips, are left out.", "A reflectance is a flat surface's at normal incidence, and the colour is that of its mirror reflection in daylight. They and ε are means over polarisations. The film is free-standing and has that mean ε, and the sunlight is AM1.5G. The sphere is far smaller than the wavelength, and a value for a range is a mean over photon energy. The dip is the lowest clear local minimum from 390 to 750 nm, and its place is only rough.", "The lowest plasmon is taken as the first energy at which ε₁ rises through zero with an ε₂ under 2, or under 5 if that zero is sharp. The strongest peak of energy loss can lie far higher. Over 8 eV ε₁ often grazes zero, so the plasmon can be many eV wide, and another zero could have counted. Its energy hasn't been tested against measurement."], "values": {"unscreened_plasma_energy_of_free_electrons_eV": 4.36, "least_unscreened_plasma_energy_over_polarisations_eV": 3.43, "polarisation_of_plasmon_and_onset": "across c", "lowest_plasmon_eV": 14.15, "interband_onset_eV": null, "reflectance_percent": {"450 nm": 46, "550 nm": 43, "633 nm": 44, "650 nm": 44}, "permittivity_at_633_nm": {"ε1": 4.2, "ε2": 15}, "dip_in_reflectance": {"wavelength_nm": 570, "reflectance_percent": 43}, "interband_ε2": {"0.5 eV": 55, "0.75 eV": 33, "1 eV": 25, "1.25 eV": 18, "1.5 eV": 17, "2 eV": 15, "3 eV": 17, "5 eV": 13}, "colour_CIELAB": {"L*": 72, "a*": 1, "b*": -3, "C*": 3}, "sunlight_absorbed_by_an_opaque_piece_percent": 46, "daylight_through_a_10_nm_film_percent": 30, "width_of_hyperbolic_range_eV": 0.0, "absorption_of_a_small_sphere_in_water_um2_per_um3": {"400 to 700 nm": 13, "700 to 1350 nm": 7.9}, "mean_interband_ε2_from_800_to_2500_nm": 27}, "structure": {"cell": {"a": 7.741, "c": 3.111}, "sites": [["Mg", "2a", 0, 0, 0], ["Hf", "4h", 0.1544, 0.6544, 0.5], ["Ir", "4g", 0.3589, 0.8589, 0]], "relaxed_in": "r²SCAN", "starting_structure": "a calculated one from the Alexandria database"}, "ground_state": {"method": "r²SCAN", "program": "dft", "energy_above_hull_meV_per_atom": 56, "magnetic_order": "none"}, "notes_on_the_results": {"notes": ["The free electrons' plasma energy is 4.36 eV (4.7 across c and 3.4 along c). The plasmon is given for light polarised across c, where the crystal conducts best. That polarisation's ε₁ first rises through zero at 1.61 eV, but with an ε₂ of 11 that is too damped to count as a plasmon. The lowest zero that is sharp, or has little loss, is the plasmon at 14.15 eV.", "Up to 8 eV, the mean ε₂ of the transitions between bands has a local peak of 13 at 4.9 eV. For light polarised across c, the ε₂ of the transitions between bands is already over 1 at 0.3 eV, the lowest energy that is looked at, so no onset is given. A clear window, in which it stays under 1 just above the plasmon, is looked for only where the plasmon lies under 5 eV.", "At 633 nm, by axis, ε is 4.6 + 12i across c and 3.4 + 22i along c. Depending on the polarisation, it reflects 40% across c and 53% along c, a contrast of 13 points.", "The absorption of a small sphere of it in water has no strong, clear peak between 0.5 and 5 eV, but rises to 39 μm² per μm³ by 5 eV. The sphere's plasmon needs ε₁ near −3.5 and a small ε₂.", "From 3.11 eV to 4.02 eV, ε₁ is negative for one polarisation and positive for another, and that is the widest of several such stretches. But to count as hyperbolic it has to be larger in size than ε₂ in both, and no such range is 0.05 eV wide. Within that stretch it comes nearest at 3.61 eV, where ε is 2.3 + 14i across c and −2.3 + 14i along c."]}, "run_times": {"this_property": ["r²SCAN single point with independent-particle optics (10 atoms, 350 k-points, 175-point k-mesh for the optics, 193 bands, k·p interpolation between the k-points): 3.6 min on 4 vCPUs (Intel Xeon)."]}}